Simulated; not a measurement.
{"formula": "PdPtZn2", "space_group": "P4/mmm", "property": "orbital make-up of the electronic states", "method": {"name": "r²SCAN, with Löwdin's projections of the states", "program": "our DFT code", "known_error": "In our tests on 61 crystals, our DFT code and VASP agreed within 0.05 eV on a centre and 1 point on a share nine times in ten, but another choice of orbitals often changes a share by 10 to 60% of itself, and typically moves a centre by 0.1 eV, or by 0.3 for an early metal's d and 0.7 for a metal's p."}, "notes": ["Our DFT code projects the states on free atoms' orbitals, made orthogonal by Löwdin's method, and our own script averages over energy, so counts and shares are approximate.", "A shell's centre is the mean energy of the middle 80% of its filled states, over all its element's atoms, and its marks are the means around their 10% and 90% points. Its count includes its share of the bonds, so a formally empty shell has one too.", "In our tests against measurement (in arXiv:1505.05245 and arXiv:2007.11150), r²SCAN put the d states of Zn and Cd 1.6 to 3.2 eV too high.", "Energies are from the Fermi level, and states are counted down to −12 eV, or −17 for Zn 3d. A shell may have gaps between its marks, so its centre is a mean and needn't be a level. Weight in a distant band can pull a mark far out, and the centre too.", "Densities of states are of both spins, and are converged to about 5%, except beside narrow peaks and in dips. Those at the Fermi level are averaged over about 0.1 eV, so beside a steep edge they take in its tail.", "These states are calculated without spin–orbit coupling, which would split Pt 5d."], "caution": "Some of these results are doubtful; see the notes after them.", "values": {"filled_shells": {"Pd 4d": {"electrons_per_atom": 9.6, "centre_eV": -3.23, "lower_mark_eV": -5.4, "upper_mark_eV": -1.8}, "Pt 5d": {"electrons_per_atom": 9.3, "centre_eV": -3.53, "lower_mark_eV": -6.4, "upper_mark_eV": -1.8}, "Zn 3d": {"electrons_per_atom": 10.0, "centre_eV": -7.47, "lower_mark_eV": -7.9, "upper_mark_eV": -6.5}}, "states_at_the_fermi_level_per_eV_per_atom": 0.19, "mean_states_per_eV_per_atom_in_ranges_from_the_fermi_level": {"−1.5 to 0 eV": 0.29, "−0.3 to 0 eV": 0.2, "0 to 0.3 eV": 0.2, "0 to 1.5 eV": 0.27}, "shares_at_the_fermi_level_percent": {"Pd 4d": 15, "Pt 5d": 14, "Zn 3d": 2, "the rest": 69}, "states_at_the_fermi_level_per_eV_per_atom_of_its_element": {"Pd 4d": 0.11, "Pt 5d": 0.11, "Zn 3d": 0.007}}, "structure": {"cell": {"a": 2.875, "c": 6.785}, "sites": [["Pd", "1a", 0, 0, 0], ["Pt", "1b", 0, 0, 0.5], ["Zn", "2h", 0.5, 0.5, 0.2484]], "relaxed_in": "r²SCAN", "starting_structure": "a calculated one from the Alexandria database"}, "ground_state": {"method": "r²SCAN", "program": "our DFT code", "energy_above_hull_meV_per_atom": 9, "magnetic_order": "none"}, "notes_on_the_results": {"notes": ["Within 1.5 eV of the Fermi level the density of states, per eV and atom and averaged over about 0.1 eV, is highest (0.55) at the lower end of that range. Within 1.5 eV of the Fermi level it is lowest (0.19) at −0.05 eV.", "The rest of the states lies in shells that aren't named, such as most elements' outer s, or in no orbital, as between the atoms. At the Fermi level it is so large that the named shells are a poor description. Most metals' empty p shells aren't projected on, so their neighbours' counts and shares take in part of that weight.", "The remaining notes are on the crystal's structure and ground state.", "The crystal lies 9 meV per atom above another structure of this formula, one from our own calculations in space group I4/mmm."]}, "run_times": {"this_property": ["Our DFT code, r²SCAN single point with density of states (4 atoms, 864 k-points, 5,290-point k-mesh for the density of states): 19 s on 4 vCPUs (AMD EPYC)."]}}